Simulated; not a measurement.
{"property": "energy of a planar fault", "host": "Ge", "host_structure": "diamond-cubic", "fault": "intrinsic stacking fault on (1 1 1)", "condition": "2×10²⁰ free electrons per cm³", "series": ["The intrinsic stacking fault on (1 1 1) in diamond-cubic Ge, by free carriers"], "definition": "The energy is the excess over the perfect crystal, for each unit of the fault's area. The carriers have a uniform background of opposite charge in place of dopants, in the neutral crystal's lattice. The smearing weakens their binding, and a deep level can draw only on the carriers of this short cell.", "method": "r²SCAN, with plane waves and PAW, in a periodic cell of 28 atoms with no vacuum, and one fault in its 46 Å. The stacking defines the structure, so none was searched for. The atoms and the cell relaxed along the normal, keeping the threefold symmetry. The plane waves faded out smoothly about a cutoff of 360 eV, with Gaussian smearing of 0.1 eV, and energies are taken to zero width. It was relaxed on 13×13×1 k-points, and its energy is on 25×25×2. The DFT code's search for lower electronic states ran on each final structure, and included magnetic ones. HSE06, PBEsol and LDA repeated it as single points on r²SCAN's structures, at 300, 300 and 300 eV. The structures were scaled by 1.000 for PBEsol and 0.991 for LDA, which brings the pure host to that functional's own volume. HSE06 took the coarser mesh, and its energies add r²SCAN's change from that to the finer one. There is no spin–orbit coupling, and no vibration or temperature. Neighbours are listed out to 3.00 Å, or to 1.22 times the nearest one's distance if that is more.", "known_errors": "Against measured intrinsic, I2 and single Shockley faults in 20 semiconductors, the median error was 10% (6 mJ/m²) in r²SCAN, 11% in HSE06, 18% in PBEsol and 29% in LDA. r²SCAN missed by a factor of 1.7 to 4.6 in ZnO, where it was low, and in GaN, InN, BeO, ZnS and ZnSe, where it was high. Other stackings' energies weren't checked. Cells half as long again moved 14 faults' energies by 1.2 mJ/m² (0.5%) on average, and at most by 9 (2.5%). The effect of strain or of carriers hasn't been checked against measurements.", "fault_energy_mJ_per_m2": {"r2SCAN": 76.7, "HSE06": 67.5, "PBEsol": 70.0, "LDA": 71.4}, "agreement": "The methods agree on the sign. They span 9.2, or 13% of their mean size.", "at_the_fault_r2SCAN": {"energy_for_each_cell_of_the_plane_meV": 66.8, "area_of_that_cell_ang2": 13.95, "on_the_coarser_mesh_mJ_per_m2": 76.6, "expansion_along_the_normal_ang": 0.026, "layers_by_cubic_or_hexagonal_stacking": "cccccchhcccccc", "nearest_inequivalent_atoms": [{"element": "Ge", "height_ang": -3.71, "stacking": "cubic", "neighbours_ang": "4 Ge at 2.458", "bader_charge_e": 0.0}, {"element": "Ge", "height_ang": -2.89, "stacking": "hexagonal", "neighbours_ang": "3 Ge at 2.459, 1 Ge at 2.474", "bader_charge_e": 0.0}, {"element": "Ge", "height_ang": -0.41, "stacking": "hexagonal", "neighbours_ang": "3 Ge at 2.460, 1 Ge at 2.474", "bader_charge_e": -0.01}]}, "perfect_crystal_r2SCAN": {"space_group": "Fd-3m (227)", "unstrained_cell_to_which_the_indices_refer": {"a_ang": 5.677, "b_ang": 5.677, "c_ang": 5.677, "alpha": 90.0, "beta": 90.0, "gamma": 90.0}, "bulk_modulus_at_fixed_shape_and_sites_GPa": 72, "unstrained_gap_eV": 0.36, "atoms": [{"element": "Ge", "neighbours_ang": "4 Ge at 2.458", "bader_charge_e": 0.0}]}, "structure_r2SCAN": {"space_group": "P-3m1 (164)", "cell_ang": [[4.014, 0.0, 0.0], [2.007, 3.476, 0.0], [0.0, 0.0, 45.91]], "atoms_ang": ["Ge 0.000 0.000 -0.013", "Ge 0.000 0.000 2.445", "Ge 4.014 2.317 3.264", "Ge 4.014 2.317 5.722", "Ge 2.007 1.159 6.541", "Ge 2.007 1.159 8.999", "Ge 0.000 0.000 9.817", "Ge 0.000 0.000 12.276", "Ge 4.014 2.317 13.094", "Ge 4.014 2.317 15.552", "Ge 2.007 1.159 16.370", "Ge 2.007 1.159 18.825", "Ge 0.000 0.000 19.647", "Ge 0.000 0.000 22.120", "Ge 2.007 1.159 22.944", "Ge 2.007 1.159 25.418", "Ge 0.000 0.000 26.239", "Ge 0.000 0.000 28.695", "Ge 4.014 2.317 29.513", "Ge 4.014 2.317 31.970", "Ge 2.007 1.159 32.789", "Ge 2.007 1.159 35.247", "Ge 0.000 0.000 36.066", "Ge 0.000 0.000 38.524", "Ge 4.014 2.317 39.342", "Ge 4.014 2.317 41.801", "Ge 2.007 1.159 42.620", "Ge 2.007 1.159 45.078"]}, "run_times": ["r²SCAN relaxation of the perfect crystal, in the DFT code (2 atoms): 8 s on 8 vCPUs (AMD EPYC).", "r²SCAN relaxation of a fault, with single points of it and of the perfect crystal, in the DFT code (28 atoms): 151 s on 16 vCPUs (AMD EPYC).", "HSE06 single points on r²SCAN's structures, in the DFT code (28 atoms): 28 s on one H200.", "PBEsol search for the perfect crystal's volume, in the DFT code (2 atoms): 3 s on 8 vCPUs (AMD EPYC).", "PBEsol single points on r²SCAN's structures, in the DFT code (28 atoms): 118 s on 16 vCPUs (AMD EPYC).", "LDA search for the perfect crystal's volume, in the DFT code (2 atoms): 4 s on 8 vCPUs (AMD EPYC).", "LDA single points on r²SCAN's structures, in the DFT code (28 atoms): 107 s on 16 vCPUs (AMD EPYC)."]}